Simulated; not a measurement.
{"formula": "Ga3Cl7", "space_group": "Pna2_1", "property": "Bader charges", "method": {"name": "r²SCAN+rVV10, with Bader's analysis of the density", "program": "our DFT code", "known_error": "In our tests on over 100 crystals, our DFT code's and VASP's mean charges of an element differed by 0.01 e in the median, and by about 0.3 e at most, in perchlorates, where our DFT code's match a calculation with all the electrons."}, "notes": ["Sites are numbered by element in the order of the structure's list, and are given only where an element's atoms differ by 0.05 e or more.", "A Bader charge is not an oxidation state: in a salt it's usually smaller, and in an alloy it also counts how the atoms share the space.", "Our own script averages the atoms' charges, and gives any maximum of the density on a bond between two like atoms of a non-metal or metalloid to those atoms.", "The remaining notes are on the crystal's structure and ground state.", "The gap of a halide in r²SCAN+rVV10 is typically 25 to 35% too narrow, by our tests."], "structure": {"cell": {"a": 11.651, "b": 8.67, "c": 10.446}, "sites": [["Ga", "4a", 0.0956, 0.1377, 0], ["Ga", "4a", 0.1151, 0.6217, 0.1088], ["Ga", "4a", 0.1757, 0.0741, 0.3451], ["Cl", "4a", 0.0012, 0.8067, 0.1621], ["Cl", "4a", 0.0177, 0.1797, 0.2801], ["Cl", "4a", 0.0323, 0.4555, 0.9825], ["Cl", "4a", 0.1542, 0.8712, 0.4651], ["Cl", "4a", 0.2064, 0.545, 0.6887], ["Cl", "4a", 0.2161, 0.5235, 0.2586], ["Cl", "4a", 0.2427, 0.7521, 0.978]], "relaxed_in": "r²SCAN+rVV10", "starting_structure": "a calculated one from the Materials Project"}, "values": {"mean_charges_e": {"Ga": 1.36, "Cl": -0.58}, "charges_of_unlike_sites_e": {"Ga1": 0.79, "Ga2": 1.65, "Ga3": 1.65}, "mean_basin_volumes_Å3": {"Ga": 15.6, "Cl": 31.0}}, "ground_state": {"method": "r²SCAN+rVV10", "program": "our DFT code", "energy_above_hull_meV_per_atom": 14, "magnetic_order": "none"}, "run_times": {"this_property": ["Our DFT code, r²SCAN+rVV10 single point with Bader charges (40 atoms, 54 k-points): 82 s on 16 vCPUs (Intel Xeon)."]}}